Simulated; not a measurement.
{"formula": "C4H6N2O3", "space_group": "P2_12_12_1", "property": "band gap", "method": {"name": "HSE06, without phonons or spin–orbit coupling, but for the values that name the coupling", "program": "dft", "known_error": "In our tests on crystals of molecules or rare-gas atoms, HSE06's gap was 2 to 4.6 eV narrower than our G₀W₀'s and 3.8 narrower than one measured band gap, though 0.3 above one edge of absorption."}, "notes": ["HSE06's band edges were sought on its k-mesh, at points where the ground state's bands lie at or near their edges, and where its own levels pointed to a narrower gap. So a place that symmetry doesn't fix is usually taken from those bands, and is only rough.", "Coordinates of k are in the reciprocal axes of the conventional cell."], "structure": {"cell": {"a": 6.309, "b": 7.832, "c": 10.686}, "sites": [["C", "4a", 0.1218, 0.0525, 0.2641], ["C", "4a", 0.116, 0.8219, 0.6692], ["C", "4a", 0.1342, 0.6863, 0.5683], ["C", "4a", 0.2405, 0.9891, 0.6482], ["H", "4a", 0.0523, 0.3388, 0.8089], ["H", "4a", 0.0432, 0.5847, 0.2551], ["H", "4a", 0.1324, 0.9661, 0.3439], ["H", "4a", 0.1382, 0.44, 0.5419], ["H", "4a", 0.143, 0.1025, 0.657], ["H", "4a", 0.1746, 0.0077, 0.0601], ["O", "4a", 0.1236, 0.2975, 0.4504], ["O", "4a", 0.1325, 0.5304, 0.6132], ["O", "4a", 0.1418, 0.7242, 0.458], ["N", "4a", 0.2387, 0.6804, 0.866], ["N", "4a", 0.2473, 0.7936, 0.7808]], "relaxed_in": "r²SCAN+rVV10", "starting_structure": "a measured one from the Crystallography Open Database"}, "values": {"band_gap_eV": 4.93, "gap_type": "indirect, but nearly direct", "valence_top_at": "Γ", "conduction_bottom_at": "near k = (0.33, 0, 0)", "least_direct_gap_eV": 4.96, "least_direct_gap_at": "near k = (0.33, 0, 0)", "band_gap_with_spin_orbit_eV": 4.93}, "ground_state": {"method": "r²SCAN+rVV10", "program": "dft", "energy_above_hull_meV_per_atom": 396, "band_gap_eV": 3.49, "magnetic_order": "none"}, "notes_on_the_results": {"notes": ["Spin–orbit coupling doesn't change the gap in r²SCAN on this structure, and so is taken not to change HSE06's.", "The remaining notes are on the crystal's structure and ground state.", "Its volume ends 8% smaller than in the measured structure from which it began. The calculation leaves out thermal and zero-point expansion."]}, "run_times": {"this_property": ["HSE06 single point with band energies (60 atoms, 12 k-points, bands at 7 k-points): 53 s on 16 vCPUs (AMD EPYC).", "r²SCAN single point (60 atoms, 24 k-points): 22 s on 4 vCPUs (AMD EPYC).", "r²SCAN single point (60 atoms, 72 k-points): 20 s on 16 vCPUs (Intel Xeon).", "r²SCAN single point with band energies, 2 runs (60 atoms, 24 k-points): 21 s (bands at 23 k-points) and 23 s (bands at 43 k-points) on 16 vCPUs (AMD EPYC).", "r²SCAN+SOC single point with band energies (60 atoms, 24 k-points, with a search for the band edges over many further k-points): 2.4 min on 16 vCPUs (AMD EPYC).", "Together these used 71 vCPU-minutes.", "Of these, the runs added for a study of the band edges with spin–orbit coupling (methods run: r²SCAN, r²SCAN+SOC) used 57 vCPU-minutes.", "A calculation may also rest on runs that weren't added for it."]}}